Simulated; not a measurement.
{"formula": "GdMo5O8", "space_group": "P2_1/c", "property": "magnetic ground state among collinear orders", "method": {"name": "r²SCAN+U (U = 2.7 eV on Mo)", "program": "our DFT code", "known_error": "On oxides and halides with a U in our tests, it told rightly whether a magnet has a net moment or is an antiferromagnet in 158 of 184, missed measured ordered moments by 0.3 μB on average, and gave an order to 10 of 11 that really have none. Its competing phases and elements may have used any of our builds. Put on one zero, their energies agreed within 0.13 meV per atom in nine of ten, but about one magnetic run in fifty ended in another state."}, "notes": ["The moments are spins alone, and a site's is that within a sphere whose radius is about 0.4 of its atom's shortest bond. That holds only a third to three quarters of a 4d or 5d ion's spin.", "A label such as Mo1 counts that element's sites, in the structure's order.", "In r²SCAN+U, our DFT code puts Mo₂O₃, of which our lists have no measured sample, 0.2 eV per Mo below a mixture of Mo and MoO₂, with the metal at its fitted energy. VASP, whose U acts on other orbitals, puts it 0.1 eV above. So the energy of a reaction in which trivalent Mo changes its valence is unsure by a few tenths of an eV per Mo, which can bear on the energy above the hull.", "The gap in r²SCAN+U may be too narrow, but a U on Mo or W can also open a gap in a crystal that is really a metal."], "caution": "Some of these results are doubtful; see the notes after them.", "structure": {"cell": {"a": 8.182, "b": 8.972, "c": 10.298, "beta": 109.91}, "sites": [["Gd", "4e", 0.204, 0.0171, 0.4631], ["Mo", "4e", 0.1175, 0.6386, 0.4842], ["Mo", "4e", 0.1077, 0.1256, 0.8147], ["Mo", "4e", 0.2961, 0.6368, 0.2802], ["Mo", "4e", 0.3014, 0.1199, 0.1252], ["Mo", "4e", 0.5073, 0.6397, 0.5813], ["O", "4e", 0.095, 0.5043, 0.1415], ["O", "4e", 0.1178, 0.7166, 0.8286], ["O", "4e", 0.0978, 0.2545, 0.4863], ["O", "4e", 0.0858, 0.0006, 0.1444], ["O", "4e", 0.3122, 0.7127, 0.0934], ["O", "4e", 0.2934, 0.2116, 0.3114], ["O", "4e", 0.4842, 0.0044, 0.7577], ["O", "4e", 0.5131, 0.741, 0.9067]], "relaxed_in": "r²SCAN+U (U = 2.7 eV on Mo)", "starting_structure": "a calculated one from the Open Quantum Materials Database"}, "values": {"magnetic_order": "antiferromagnetic", "kind_of_order_is_decided_in_this_method": true, "net_moment_μB_per_formula_unit": 0.0, "site_moments_μB": {"Gd": [6.87, -6.87], "Mo1": [1.49, -1.49], "Mo2": [1.51, -1.51], "Mo3": [1.5, -1.5], "Mo4": [1.5, -1.5], "Mo5": [1.36, -1.36], "O3": [0.06, -0.06], "O7": [0.07, -0.07], "O8": [0.05, -0.05]}, "list_of_orders": [{"order": "the ground state's order (spins opposed in all of the Mo1–Mo4 pairs at 2.87 Å, all of the Mo2–Mo3 pairs at 2.90 Å, all of the Mo1–Mo2 pairs at 2.93 Å, all of the Mo2–Mo5 pairs at 2.96 Å, none of the Mo1–Mo2 pairs at 3.21 Å, all of the Mo2–Mo4 pairs at 4.23 Å and all of the Gd–Mo2 pairs at 3.37 Å)", "energy_meV_per_magnetic_atom": -523}, {"order": "spins opposed in all of the Mo1–Mo4 pairs at 2.87 Å, all of the Mo2–Mo3 pairs at 2.90 Å, all of the Mo1–Mo2 pairs at 2.93 Å, all of the Mo2–Mo5 pairs at 2.96 Å, none of the Mo1–Mo2 pairs at 3.21 Å, all of the Mo2–Mo4 pairs at 4.23 Å and none of the Gd–Mo2 pairs at 3.37 Å", "energy_meV_per_magnetic_atom": -519}, {"order": "spins opposed in all of the Mo1–Mo4 pairs at 2.87 Å, all of the Mo2–Mo3 pairs at 2.90 Å, all of the Mo1–Mo2 pairs at 2.93 Å, all of the Mo2–Mo5 pairs at 2.96 Å, all of the Mo1–Mo2 pairs at 3.21 Å, none of the Mo2–Mo4 pairs at 4.23 Å and all of the Gd–Mo2 pairs at 3.37 Å", "energy_meV_per_magnetic_atom": -513}, {"order": "Gd opposed to Mo (spins opposed in none of the Mo1–Mo4 pairs at 2.87 Å, none of the Mo2–Mo3 pairs at 2.90 Å, none of the Mo1–Mo2 pairs at 2.93 Å, none of the Mo2–Mo5 pairs at 2.96 Å, none of the Mo1–Mo2 pairs at 3.21 Å, none of the Mo2–Mo4 pairs at 4.23 Å and all of the Gd–Mo2 pairs at 3.37 Å)", "energy_meV_per_magnetic_atom": -0.7}, {"order": "parallel spins", "energy_meV_per_magnetic_atom": 0}]}, "ground_state": {"method": "r²SCAN+U", "program": "our DFT code", "energy_above_hull_meV_per_atom": 200}, "notes_on_the_results": {"notes": ["By their coarse meshes of k-points, the list's energies can be several meV off.", "The crystal's relaxation moved far from the starting structure.", "The lowest calculated mixture of competing phases rests on the fitted energy of Mo, with which that metal's compounds are usually off by 0.1 eV for each of its atoms, and seldom by over 0.3. Alloys and other metal-rich compounds of Mo are left out in r²SCAN+U, and one of them might lower the mixture.", "Mo spins are opposed in all of the Mo1–Mo4 pairs at 2.87 Å and in all of the Mo2–Mo3 pairs at 2.90 Å. Gd spins are opposed in all of the Gd–Gd pairs at 3.68 Å and in all at 4.65 Å. The pairs of Mo spins that O bridges at over 140° are Mo–O–Mo at 4.23 Å (173°), all opposed.", "This is the lowest state found from 97 collinear starts. The list's distances and energies, per Gd or Mo atom, are from rougher runs with fewer k-points, on one structure close to the final one. With the two compared states relaxed and with the full k-points, this state lies 269 meV per Gd or Mo atom below parallel spins. The list leaves out further states, from −460 up.", "The electrons with a U may settle in several states, and this is the lowest that a search found in this cell.", "A U works against bonds between atoms of Mo or W, and favours moments in their place. In our tests the U stretched the Mo–Mo pairs of four halides 0.6 to 0.7 Å beyond their measured lengths, which r²SCAN alone missed by 0.2 to 0.3. It stretched two other crystals' by 0.2, and left several as they were. In this crystal, atoms of Mo or W have moments, and their polyhedra share edges or faces. Not all such neighbours really bond. But if these do, their moments, their couplings and the gap may be false, and a form with shorter bonds may be more stable. An oxide may also seem much more stable than it is: of 36 with such moments, the U lowered the energy above the hull in 28, and by over 100 meV per atom in 11."]}}